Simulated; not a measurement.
{"formula": "LaYSi2", "space_group": "Amm2", "property": "magnetic ground state among collinear orders", "method": {"name": "r²SCAN", "program": "dft", "known_error": "On metals with no moment on V to Ni or in an f shell in our tests, it told rightly whether a magnet has a net moment or is an antiferromagnet in 4 of 7, gave moments to 7 of 18 that have no magnetic order, and made weak magnets' moments several times too large. Its competing phases and elements may have used any of our builds. Put on one zero, their energies agreed within 0.13 meV per atom in nine of ten, but about one magnetic run in fifty ended in another state."}, "notes": ["The moments are spins alone, and a site's is that within a sphere whose radius is about 0.4 of its atom's shortest bond."], "caution": "Some of these results are doubtful; see the notes after them.", "values": {"magnetic_order": "antiferromagnetic", "kind_of_order_is_decided_in_this_method": false, "net_moment_μB_per_formula_unit": 0.0, "site_moments_μB": {"La": [0.1, -0.1], "Y": [0.14, -0.14]}, "list_of_orders": [{"order": "the ground state's order", "energy_meV_per_magnetic_atom": -8.5}, {"order": "parallel spins", "energy_meV_per_magnetic_atom": -6.2}, {"order": "no moments", "energy_meV_per_magnetic_atom": 0}]}, "structure": {"cell": {"a": 3.919, "b": 4.42, "c": 11.039}, "sites": [["La", "2a", 0, 0, 0], ["Y", "2b", 0.5, 0, 0.2809], ["Si", "2a", 0, 0, 0.7166], ["Si", "2b", 0.5, 0, 0.5784]], "relaxed_in": "r²SCAN", "starting_structure": "a calculated one from the Alexandria database"}, "ground_state": {"method": "r²SCAN", "program": "dft", "energy_above_hull_meV_per_atom": 40}, "notes_on_the_results": {"notes": ["By their coarse meshes of k-points, the list's energies can be several meV off.", "The magnetic order is undecided, since the lowest states are too close to rank with confidence. The values are for one of them. Spins are opposed in all of the La–Y pairs at 3.67 Å and in none at 3.82 Å. The spins form alternating (012) layers, 1.7 Å apart. Only some starts reach its moments, and DFT often gives such a metal moments that the real one lacks, so this one's may not be real.", "This is the lowest state found from seven collinear starts. The list's distances and energies, per La or Y atom, are from rougher runs with fewer k-points, on the structure relaxed from parallel spins. With the two compared states relaxed and with the full k-points, this state lies 3.2 meV per La or Y atom below parallel spins."]}}